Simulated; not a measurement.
{"formula": "Rb3LiMn2Cl9", "space_group": "P-3m1", "property": "magnetic ordering temperature, exchange couplings and magnons", "method": {"name": "r²SCAN linear response, with a classical Monte Carlo", "program": "The DFT code and UppASD 6.0.2"}, "notes": ["The spins are turned slightly, with all the electrons free to relax, and the energy is mapped on E = −Σ J e·e over pairs of unit vectors, so a positive J favours parallel spins.", "The response leaves out the U with which the crystal was relaxed.", "The Curie–Weiss temperature is much rougher than an ordering temperature, and can have the wrong sign where couplings compete.", "A coupling's neighbours are the number of such pairs that an atom of its first site has, on average.", "The remaining notes are on the crystal's structure and ground state.", "r²SCAN+U+rVV10 can choose the wrong magnetic order, or give one to a crystal that really has none."], "caution": "Some of these results are doubtful; see the notes after them.", "structure": {"cell": {"a": 6.993, "c": 8.607}, "sites": [["Rb", "1a", 0, 0, 0], ["Rb", "2d", "1/3", "2/3", 0.3428], ["Li", "1b", 0, 0, 0.5], ["Mn", "2d", "1/3", "2/3", 0.8265], ["Cl", "3e", 0.5, 0, 0], ["Cl", "6i", 0.1679, 0.8321, 0.6733]], "relaxed_in": "r²SCAN+U+rVV10 (U = 1.7 eV on Mn)", "starting_structure": "a calculated one from the Alexandria database"}, "values": {"curie_temperature_K": 248, "mean_field_temperature_K": 455, "curie_weiss_temperature_K": 455, "model_keeps_the_order": true, "magnon_bandwidth_meV": 89, "spin_wave_stiffness_meV_Å2": 142, "exchange_stiffness_pJ_per_m": 1.4, "mean_spins_with_what_they_induce_μB": {"Mn": 4.5}, "chief_couplings": [{"pair": "Mn–Mn", "distance_Å": 5.02, "neighbours": 3, "J_meV": 33.3}, {"pair": "Mn–Mn", "distance_Å": 6.92, "neighbours": 3, "J_meV": 0.9}, {"pair": "Mn–Mn", "distance_Å": 6.99, "neighbours": 6, "J_meV": 2.9}]}, "ground_state": {"method": "r²SCAN+U+rVV10", "program": "dft", "energy_above_hull_meV_per_atom": 2, "magnetic_order": "ferromagnetic"}, "notes_on_the_results": {"notes": ["An oxide or a halide without a gap is often a false metal, whose couplings can be far from the real crystal's.", "In this calculation it is a metal.", "All of one atom's couplings add up to: Mn +118 meV. The model fades them out between 12 and 24 Å, and each sum is of the faded ones, though the chief couplings are given whole.", "In the model this order is stable against every small turn, so no spiral, canting or other order lies lower.", "The magnons are from linear spin-wave theory without anisotropy. Their stiffness is the geometric mean of three principal values that run from 44 to 250 meV Å². The higher magnons would be broadened by the electrons' spin flips.", "The response is on a k-mesh of 288 points, with a smearing of 0.1 eV.", "A metal's distant couplings converge slowly. In our test on 142 metals of up to 16 atoms, by the force theorem, a k-mesh 1.5 times as fine, with the couplings faded out by 36 Å, changed the mean-field temperature by a median 1%. It changed those stiffnesses and magnon speeds that we would give as values by a median 3%, and one in ten by over 14%, and it reversed the order's stability against small turns in 9 of the metals.", "The remaining notes are on the crystal's structure and ground state.", "The ground state's Fermi level lies about 0.3 eV below a gap of about 3.1 eV, with 1 hole between them for every 15 atoms.", "The crystal comes out as a metal with its U, which suits insulators: a U favours moments, and an order of charges or orbitals that would open a gap can be missed."]}, "run_times": {"this_property": ["r²SCAN single point (15 atoms, 4×4×4 k-mesh, spin-polarised, light settings): 26 s on 4 vCPUs (Intel Xeon).", "r²SCAN single point with exchange couplings (15 atoms, 288 k-points, spin-polarised): 13 min on 4 vCPUs (Intel Xeon).", "UppASD, classical Heisenberg Monte Carlo temperature scan with the model's ground state and spin waves (2 spins and 304 couplings per cell, supercells of some thousands of spins): 3.9 min on 2 vCPUs (AMD EPYC).", "Together these used 60 vCPU-minutes."]}}